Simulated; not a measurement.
{"formula": "ZnBeSi2N4", "space_group": "I-4", "property": "point defect", "of": {"defect": "Al on Be's site"}, "method": {"name": "HSE06 supercell at one k-point, with the atoms held where r²SCAN left them after a search in PBEsol, and corrected for its size", "program": "VASP 6.6.1, with our DFT code for the band gap and the permittivities, and pydefect 0.10.1 for the correction"}, "notes": ["Charges from +1 to −1 were calculated, in a supercell of 96 atoms whose images lie 9.9 Å apart. There, at one mean-value k-point, away from Γ, VASP relaxed ten defect structures with PBEsol, and then, with r²SCAN, the best at each charge that the defect held. A relaxation stops, often at its first step in the second functional, once it is predicted to gain under 4 meV more in the first or 8 meV in the second, and that gain is counted. One that runs out of steps may have up to 50 meV left. The size correction (after Kumagai and Oba) uses a static permittivity of 8.7 to 9.1 by axis.", "Only the nearest neighbours are listed, so longer bonds may be left out.", "The remaining notes are on the crystal's structure and ground state.", "The gap in r²SCAN is typically 20 to 30% too narrow, by our tests."], "caution": "Some of these results are doubtful; see the notes after them.", "values": {"host_band_gap_eV": 4.79, "stable_charges": [1, 0], "transition_levels": [{"charges": "+1/0", "above_valence_band_eV": 4.71, "below_conduction_band_eV": 0.07, "kind": "shallow donor"}]}, "structure": {"cell": {"a": 4.24, "c": 8.256}, "sites": [["Zn", "2a", 0, 0, 0], ["Be", "2c", 0, 0.5, 0.25], ["Si", "2b", 0, 0, 0.5], ["Si", "2d", 0, 0.5, 0.75], ["N", "8g", 0.219, 0.2311, 0.6336]], "relaxed_in": "r²SCAN", "starting_structure": "a calculated one from the Open Quantum Materials Database"}, "ground_state": {"method": "r²SCAN", "program": "our DFT code", "energy_above_hull_meV_per_atom": 51, "magnetic_order": "none"}, "notes_on_the_results": {"notes": ["VASP then ran HSE06 on two of the defect's structures and on the perfect cell, with the atoms held. Those are the states that were stable in r²SCAN or might become so, and the hybrid hasn't tested any other charge. The valence-band top is the perfect cell's highest level, moved by r²SCAN's step from its k-point to the true top, and the gap of 4.8 eV is HSE06's by our DFT code.", "As the Fermi level rises through the gap, the defect's charge goes from +1 to 0. (+1/0) is shallow: no deeper state of its electron was found, and a hydrogen-like model with a calculated band mass of 0.44 free-electron masses binds it by roughly 0.075 eV. No negative state was found to be stable in the gap.", "Counting from the valence-band top, the study from r²SCAN's energies, in the same gap, has (+1/0) shallow, about 0.075 eV from the conduction-band bottom by a hydrogen-like model.", "At a charge of +1, it has 4 N at 1.88 Å, where Be had 4 N at 1.82 Å.", "In HSE06 some of the charge is in a band at a charge of 0, so that state is left out.", "These further numbers aren't settled. A state at a charge of 0 isn't counted, since some of the charge is in a band. If it is counted, then by HSE06's own states, at +1 and 0, (+1/0) lies 0.32 eV inside the conduction band. The energy of so spread an electron depends on the cell. At its one k-point, the perfect crystal's lowest empty level lies 0.79 eV above the conduction-band bottom, and the electron gains up to 0.15 eV by exchange with itself.", "A shallow level's depth isn't the hybrid's own, since the model takes its mass and permittivity from the study in r²SCAN. HSE06 often makes so wide a gap too narrow, by a few tenths of an eV or, in the widest, by over 2 eV, so levels may lie further from one edge or both than is given, and one just inside the true gap may be missed."], "on_the_method": {"known_error": "Twenty donors' levels were 0.13 eV from measured ones on average, but the eight deeper than 0.1 eV were 0.3 off and the worst 1.2."}}, "run_times": {"this_property": ["Our DFT code, r²SCAN single point (8 atoms, 128 k-points): 6 s on 4 vCPUs (Intel Xeon Platinum 8259CL).", "Our DFT code, HSE06 single point with band energies (8 atoms, 75 k-points, bands at 3 k-points): 19 s on 16 vCPUs (AMD EPYC).", "Our DFT code, r²SCAN single point with band energies (8 atoms, 245 k-points, bands at 4 k-points): 7 s on 4 vCPUs (AMD EPYC).", "Our DFT code, r²SCAN DFPT Γ-point phonons, permittivity and Born charges with their ground state (8 atoms, 128 k-points, further k-points of its own for the field's response): 12 s on 16 vCPUs (AMD EPYC).", "pydefect, finite-size charge corrections, 10 runs: 2 to 3 s each on 4 vCPUs, summing to 25 s.", "Its runs, timed or not, include those on the perfect crystal, and the semilocal search for the defect's structures."]}}